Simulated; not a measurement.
{"what": "The passage of one Cd atom through monolayer 1H-WS₂ with two neighbouring empty S columns.", "series": ["Metals through monolayer 1H-WS₂ with two neighbouring empty S columns (the metal changes)", "Cd through openings in monolayer 1H-WS₂ (the opening changes)"], "method": "Plane-wave PAW DFT in our DFT code, with a smooth cutoff about 390 eV, Gaussian smearing of 0.01 eV, a dipole correction and a search for lower electronic states at each minimum and top. Structures, and every value that names no other method, are from r²SCAN+rVV10 on Γ alone, at its own lattice constant. The values of HSE06+rVV10, rev-vdW-DF2, RPBE are single points at those structures, and not their own minima or saddles. HSE06's rVV10 has our DFT code's own fitted damping. RPBE has no dispersion. Each value under energies includes the change that r²SCAN+rVV10 gave on a Γ-centred 3×3 k-mesh. The periodic cell is neutral, with one guest, and the sheet free-standing, with no substrate, metal film or field. Energies are static, with no zero-point or thermal terms, and with collinear spin and no spin–orbit coupling.", "search": "The learned potential PET-MAD-S 1.6 proposed the structures: it dropped the atom on up to ten spots of each face (or of one, where they're alike) and put it at 16 random places in the sheet, all within 3.0 Å of the defect's middle, and relaxed 10 ways through, of which 1 had its minima relaxed in DFT. The minima and tops given here were then relaxed in r²SCAN+rVV10, with every atom free and the cell fixed, the tops by a climbing elastic band. The atom was also dropped into the widest channel in r²SCAN+rVV10 itself. The path is the lowest over all those hops, which may be joined through copies by symmetry. Hops that looked far lower than the highest weren't climbed. No path was tried on which the atom stays behind in place of one of the sheet's, so a lower route may exist.", "lab_check": "The barriers are unchecked, as we found no measured one for a metal's passage through a known opening. Against related measurements, mostly on supported sheets or bulk crystals, r²SCAN+rVV10 missed two of our marks. Taking a top under the free atom's energy plus 0.3 eV as passable, it gave 4 of 5 reported outcomes (3 of them inferred with DFT's help), but not the only one that was blocked, Au at bilayer silica. For K on graphene it gave a binding 46% (0.46 eV) stronger, and a height just over 7% lower, than those on graphite, against marks of 25% and 7%. It met our marks on 6 bond lengths in graphene's holes (1.2% off on average; 4 are EXAFS fits of N-doped carbon powders) and on adatoms' sites and magnetism (5 of 6 right, but not Co's site).", "known_errors": "The search can miss a lower path or minimum. A second one, with other random starts and twice the effort, moved 5 of 58 random cases' barriers by over 0.1 eV: one down by 0.4 eV (53%), and four up by 8 to 14%. Another learned potential led DFT to a barrier over 0.1 eV lower in 2 of 27 (by 4 to 5%), and to such a deeper minimum in 1 of 28 (by 7% of its binding). Cells about twice as large moved 10 barriers by 0.05 eV on average (1.5% of their mean, but 45% of the smallest), and their binding energies by up to 7%, though the cases that depend most on the k-mesh weren't among them. In 4 cases VASP, on the same structures, differed by up to 0.02 eV in the barrier (at most 8%) and up to 0.13 eV in the binding energy (29% of that one).", "definitions": "A minimum counts if the guest has pulled none of the sheet's atoms from its place and lies within 3.8 Å of the defect's axis, or else only where no other was found. A landing is the lowest such one that an atom dropped from that side relaxed into, which can lie within the sheet, or at which the proposed paths stopped at over 2.1 Å from the middle on that side, if the way from there has the same top. A barrier is the path's top over that landing, so it leaves out the energy to get away again afterwards. The binding energy is the free atom's and the empty sheet's, less that of the deepest minimum that counts, which needn't lie on the path. A height is over the sheet's middle plane, as that lies about the atom. The solid metal is hcp Cd.", "empty_sheet": {"cell": "W27S50", "unstrained_lattice_constant_A": 3.17, "faces_are_alike": true, "widest_straight_channel_radius_to_the_nuclei_A": 1.65, "cell_moment_muB": {"r²SCAN+rVV10": 0.0, "HSE06+rVV10": 0.0, "rev-vdW-DF2": 0.0, "RPBE": 0.0}, "highest_filled_and_lowest_empty_level_from_the_upper_vacuum_eV": {"r²SCAN+rVV10": [-5.85, -5.03], "HSE06+rVV10": [-6.12, -4.89]}, "about": "This is the lowest form that was found from starts near the plain cut. One whose atoms have hopped to other sites could be lower.", "largest_move_as_the_opening_relaxed_A": 0.28}, "free_atom_moment_muB": {"r²SCAN+rVV10": 0.0, "HSE06+rVV10": 0.0, "rev-vdW-DF2": 0.0, "RPBE": 0.0}, "energies": {"barrier_from_above_eV": {"r²SCAN+rVV10": 3.07, "HSE06+rVV10": 3.18, "rev-vdW-DF2": 3.18, "RPBE": 3.48}, "binding_energy_eV": {"r²SCAN+rVV10": 0.66, "HSE06+rVV10": 0.89, "rev-vdW-DF2": 0.17, "RPBE": -0.51}, "top_over_the_free_atom_eV": {"r²SCAN+rVV10": 2.41, "HSE06+rVV10": 2.29, "rev-vdW-DF2": 3.0, "RPBE": 3.99}, "deepest_minimum_over_the_solid_metal_eV": {"r²SCAN+rVV10": 0.67}, "top_over_the_solid_metal_eV": {"r²SCAN+rVV10": 3.74}, "deepest_minimum_over_an_adatom_on_the_perfect_sheet_eV": {"r²SCAN+rVV10": -0.45, "HSE06+rVV10": -0.67, "rev-vdW-DF2": -0.01, "RPBE": 0.36}, "top_over_an_adatom_on_the_perfect_sheet_eV": {"r²SCAN+rVV10": 2.63, "HSE06+rVV10": 2.51, "rev-vdW-DF2": 3.17, "RPBE": 3.84}}, "agreement": {"barrier_from_above": "The 4 functionals span 0.41 eV (13% of r²SCAN+rVV10's value), and agree on the sign.", "binding_energy": "The 4 functionals span 1.40 eV (212% of r²SCAN+rVV10's value), and differ in sign.", "top_over_the_free_atom": "The 4 functionals span 1.70 eV (71% of r²SCAN+rVV10's value), and agree on the sign."}, "rates": {"about": "log₁₀ of the passages a second of an atom at the upper landing, by Arrhenius's law with an assumed, and not calculated, attempt frequency of 10¹³ per second. It leaves out getting away on the far side, and the atom's leaving by easier ways.", "at_100_C": {"r²SCAN+rVV10": -28.5, "HSE06+rVV10": -29.9, "rev-vdW-DF2": -29.9, "RPBE": -34.0, "spread_in_decades": 5.5}, "at_400_C": {"r²SCAN+rVV10": -10.0, "HSE06+rVV10": -10.8, "rev-vdW-DF2": -10.8, "RPBE": -13.1, "spread_in_decades": 3.1}}, "landing_from_above": {"height_A": 2.17, "nearest_neighbours_A": {"W": [2.81, 2.83, 2.9]}, "guest_hirshfeld_moment_muB": 0.0, "guest_bader_charge_e": 0.48, "largest_move_of_a_sheet_atom_A": 0.36, "cell_moment_muB": {"r²SCAN+rVV10": 0.0, "HSE06+rVV10": 0.0, "rev-vdW-DF2": 0.0, "RPBE": 0.0}, "highest_filled_and_lowest_empty_level_from_the_upper_vacuum_eV": {"r²SCAN+rVV10": [-5.2, -4.57], "HSE06+rVV10": [-5.48, -4.43]}}, "top_of_the_path": {"height_A": 0.0, "nearest_neighbours_A": {"W": [2.59, 2.72, 2.74]}, "guest_hirshfeld_moment_muB": 0.0, "guest_bader_charge_e": 0.32, "sheet_bonds_opened": ["S–W from 2.51 to 5.32 Å", "S–W from 2.51 to 5.32 Å"], "sheet_bonds_made": ["S–W from 3.65 to 2.39 Å", "S–W from 3.65 to 2.39 Å", "S–W from 4.09 to 2.69 Å", "S–W from 4.09 to 2.69 Å"], "largest_move_of_a_sheet_atom_A": 1.68, "cell_moment_muB": {"r²SCAN+rVV10": 0.0, "HSE06+rVV10": 0.0, "rev-vdW-DF2": 0.0, "RPBE": 0.0}, "highest_filled_and_lowest_empty_level_from_the_upper_vacuum_eV": {"r²SCAN+rVV10": [-5.2, -4.88], "HSE06+rVV10": [-5.38, -4.86]}, "energy_of_bending_the_sheet_alone_eV": 2.94}, "path": {"about": "From above to below, in r²SCAN+rVV10, without the finer mesh. Energies count from the landing from above, and the images' include the smearing's entropy.", "steps": [{"minimum_eV": 0.0, "height_A": 2.17, "nearest_neighbours_A": {"W": [2.81, 2.83, 2.9]}}, {"hop": "not climbed, as it looked far lower than the highest"}, {"minimum_eV": 0.46, "height_A": 4.28, "nearest_neighbours_A": {"S": [3.27, 3.28, 3.38]}}, {"hop": "not climbed, as it looked far lower than the highest"}, {"minimum_eV": 0.85, "height_A": 2.43, "nearest_neighbours_A": {"S": [2.62], "W": [2.81]}}, {"hop": "climbed", "top_eV": 2.98, "images_height_A": [2.43, 2.49, 1.7, 1.13, 0.0, -1.09, -1.71, -2.51, -2.43], "images_eV": [0.85, 0.86, 1.07, 2.46, 2.98, 2.51, 1.06, 0.86, 0.85], "images_cell_moment_muB": [0, 0, 0, 0, 0, 0, 0, 0, 0]}, {"minimum_eV": 0.85, "height_A": -2.43, "nearest_neighbours_A": {"S": [2.62], "W": [2.81]}}, {"hop": "not climbed, as it looked far lower than the highest"}, {"minimum_eV": 0.46, "height_A": -4.28, "nearest_neighbours_A": {"S": [3.27, 3.28, 3.38]}}, {"hop": "not climbed, as it looked far lower than the highest"}, {"minimum_eV": 0.0, "height_A": -2.17, "nearest_neighbours_A": {"W": [2.81, 2.83, 2.9]}}], "crosses_this_far_from_the_axis_A": 3.3}, "structures": {"about": "Cartesian positions in Å, from r²SCAN+rVV10, of the guest and of 24 of the sheet's atoms about its way.", "cell": [[14.265, 8.236, 0.0], [-14.265, 8.236, 0.0], [0.0, 0.0, 17.0]], "empty": ["W 3.91 -3.17 0.00", "W 2.15 -0.56 0.00", "S 3.81 -1.35 1.55", "S 3.81 -1.35 -1.55", "W 5.47 -0.45 0.00", "W -0.69 -0.40 0.00", "W -2.21 2.18 0.00", "W 0.59 2.14 0.00", "S 2.17 1.25 1.56", "S 2.17 1.25 -1.56", "W -0.79 4.97 0.00", "S 0.74 3.97 1.55", "S 0.74 3.97 -1.55", "W 3.87 2.24 0.00", "S 5.49 1.37 1.55", "S 5.49 1.37 -1.55", "W 2.35 4.97 0.00", "S 3.93 4.07 1.55", "S 3.93 4.07 -1.55", "W 0.79 -3.00 0.00", "S 2.30 -4.03 1.55", "S 2.30 -4.03 -1.55", "S -2.14 -1.23 1.59", "S -2.14 -1.23 -1.59"], "landing_from_above": ["Cd 0.49 -1.16 2.19", "W 3.95 -3.19 0.03", "W 2.26 -0.61 0.08", "S 3.93 -1.37 1.61", "S 3.84 -1.36 -1.53", "W 5.51 -0.46 0.01", "W -0.88 -0.10 -0.06", "W -2.29 2.16 -0.02", "W 0.64 2.11 0.06", "S 2.28 1.30 1.62", "S 2.17 1.22 -1.50", "W -0.79 4.96 0.01", "S 0.74 4.00 1.58", "S 0.75 3.94 -1.51", "W 3.90 2.24 0.02", "S 5.53 1.37 1.56", "S 5.49 1.36 -1.55", "W 2.35 4.97 0.02", "S 3.95 4.08 1.56", "S 3.92 4.06 -1.55", "W 0.88 -3.06 0.03", "S 2.37 -4.09 1.58", "S 2.35 -4.05 -1.54", "S -2.26 -1.20 1.56", "S -2.24 -1.22 -1.60"], "top_of_the_path": ["Cd 2.86 1.62 0.00", "W 3.95 -3.18 0.00", "W 1.94 -0.96 0.00", "S 3.82 -1.29 1.53", "S 3.82 -1.29 -1.53", "W 5.61 -0.53 0.00", "W -0.87 -0.19 0.00", "W -2.35 2.32 0.00", "W 0.19 2.15 0.00", "S 0.74 0.39 1.67", "S 0.74 0.39 -1.67", "W -0.79 4.97 0.00", "S 0.78 3.94 1.55", "S 0.78 3.94 -1.55", "W 5.10 2.93 0.00", "S 5.74 1.25 1.59", "S 5.74 1.25 -1.59", "W 2.33 5.08 0.00", "S 3.95 4.31 1.59", "S 3.95 4.31 -1.59", "W 0.94 -3.17 0.00", "S 2.40 -4.08 1.60", "S 2.40 -4.08 -1.60", "S -2.30 -1.30 1.58", "S -2.30 -1.30 -1.58"]}, "run_times": ["relaxation with r²SCAN+rVV10 in our DFT code (3 atoms): 5 s on 8 vCPUs (AMD EPYC).", "starting structures, relaxed by the learned potential PET-MAD-S 1.6 (77 atoms): 58 s on 4 vCPUs (AMD EPYC).", "r²SCAN+rVV10 relaxations in our DFT code, with searches for lower electronic states, 24 runs (77 to 78 atoms): 67 to 325 s each on 16 vCPUs (AMD EPYC, AMD EPYC 9755, Intel Xeon).", "a search for resting places and paths, by the learned potential PET-MAD-S 1.6 (78 atoms): 1,286 s on 8 vCPUs (AMD EPYC).", "r²SCAN+rVV10 climbing elastic band in our DFT code, with a search for lower electronic states at its top (78 atoms): 544 s on 16 vCPUs (AMD EPYC).", "single points in our DFT code, with searches for lower electronic states, by r²SCAN+rVV10, rev-vdW-DF2, RPBE, 4 runs (1 to 78 atoms): 16 to 1,525 s each on 16 vCPUs (AMD EPYC, Intel Xeon).", "HSE06+rVV10 single point in our DFT code, started from r²SCAN+rVV10's, with searches for lower electronic states, 3 runs (1 to 78 atoms): 13 to 125 s each on one H100.", "single points in our DFT code, with searches for lower electronic states, by r²SCAN+rVV10 (77 atoms): 116 s on 16 vCPUs (AMD EPYC).", "HSE06+rVV10 single point in our DFT code, started from r²SCAN+rVV10's, with searches for lower electronic states (77 atoms): 28 s on one H200.", "r²SCAN+rVV10 relaxation of the solid metal in our DFT code (2 atoms): 7 s on 8 vCPUs (AMD EPYC)."]}